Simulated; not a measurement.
{"formula": "Np2TcIr3P4", "space_group": "P-4m2", "property": "Bader charges", "method": {"name": "r²SCAN, with Bader's analysis of the density", "program": "our DFT code", "known_error": "In our tests on over 100 crystals, our DFT code's and VASP's mean charges of an element differed by 0.01 e in the median, and by about 0.3 e at most, in perchlorates, where our DFT code's match a calculation with all the electrons."}, "notes": ["Sites are numbered by element in the order of the structure's list, and are given only where an element's atoms differ by 0.05 e or more.", "A Bader charge is not an oxidation state: in a salt it's usually smaller, and in an alloy it also counts how the atoms share the space.", "Our own script averages the atoms' charges, and gives any maximum of the density on a bond between two like atoms of a non-metal or metalloid to those atoms.", "Electrons between the atoms, as in an electride, count as an atom's unless the density has a maximum there.", "The values leave out spin–orbit coupling.", "The remaining notes are on the crystal's structure and ground state.", "A partly filled 5f shell has several states in r²SCAN, and a calculation can end in one that is up to 0.1 eV per atom above the lowest, with another gap and another ranking of the magnetic orders. In our tests, r²SCAN's volumes for metals with moments on uranium, plutonium or americium ran from 6% too small to 15% too large.", "The ground state's moments on neptunium are the spins alone, without the orbital moments that spin–orbit coupling brings. The real moments on neptunium, and their order, may be quite different, and in many such metals they vanish.", "DFT can miss strong correlation in the 5f bands of neptunium, so the real states at the Fermi level may be quite different.", "r²SCAN can give a metal moments that are too large, or that the real one lacks, and can choose the wrong order."], "caution": "The crystal's structure or ground state is in some doubt; see the notes after the results.", "values": {"mean_charges_e": {"Np": 1.6, "Tc": 0.12, "Ir": -0.71, "P": -0.3}, "charges_of_unlike_sites_e": {"P1": -0.17, "P2": -0.17, "P3": -0.43}, "mean_basin_volumes_Å3": {"Np": 19.1, "Tc": 15.8, "Ir": 18.2, "P": 14.0}}, "structure": {"cell": {"a": 4.193, "c": 9.348}, "sites": [["Np", "2g", 0, 0.5, 0.2607], ["Tc", "1a", 0, 0, 0], ["Ir", "1b", 0.5, 0.5, 0], ["Ir", "2g", 0, 0.5, 0.6138], ["P", "1c", 0.5, 0.5, 0.5], ["P", "1d", 0, 0, 0.5], ["P", "2g", 0, 0.5, 0.8708]], "relaxed_in": "r²SCAN", "starting_structure": "a calculated one from the Alexandria database"}, "ground_state": {"method": "r²SCAN", "program": "our DFT code", "energy_above_hull_meV_per_atom": 0, "magnetic_order": "antiferromagnetic"}, "notes_on_the_results": {"notes": ["The remaining notes are on the crystal's structure and ground state.", "In its magnetic order, a distortion strains the crystal by up to 0.3% and shifts atoms by up to 0.02 Å, which is averaged out in the structure that is given."]}, "run_times": {"this_property": ["Our DFT code, r²SCAN single point with Bader charges (20 atoms, 300 k-points, spin-polarised): 3.3 min on 16 vCPUs (Intel Xeon)."]}}